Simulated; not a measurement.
{"material": "amorphous Si₂₆Ag₁₆S₅₈", "nominal_atomic_percent": {"Ag": 16.0, "S": 58.0, "Si": 26.0}, "how_its_cells_were_made": "The learned potential PET-MAD-S 1.6 cooled 6 melts of about 100 atoms (starting temperature 1500 to 1800 K) at 17 to 20 K/ps, under 1 GPa and with its pressure corrected to DFT's, to 45% of their starting temperature, and then to 300 K in a few ps. VASP, in r²SCAN+rVV10 without spin, then relaxed each glass's atoms and volume at 0 K. The melts were cooled under a load, which was chosen to bring six trial glasses near their measured densities. So fast a quench leaves more disorder than a real glass has, and the composition may really crystallise or unmix.", "cell": "Number 4 of 6. One cell's values scatter about the glass's.", "atoms_in_the_cell": {"Ag": 16, "S": 58, "Si": 26}, "structure": {"method": "A learned potential's quench, last relaxed in r²SCAN+rVV10 by our DFT code.", "cubic_cell_side_angstrom": 13.078, "positions_angstrom": {"Ag": [[8.32, 2.57, 9.15], [2.14, 10.46, 5.36], [1.04, 3.33, 7.48], [2.44, 11.12, 2.67], [10.08, 6.34, 1.28], [3.92, 4.03, 7.39], [10.11, 3.55, 0.06], [12.87, 2.69, 0.52], [5.55, 1.4, 7.23], [9.72, 12.44, 11.82], [12.64, 11.87, 12.95], [10.08, 6.87, 4.19], [7.81, 4.47, 1.61], [5.55, 6.43, 8.43], [0.69, 9.27, 3.37], [3.39, 6.87, 10.4]], "S": [[3.16, 1.99, 1.8], [6.46, 6.28, 1.03], [1.89, 9.12, 10.31], [9.36, 7.15, 11.95], [8.78, 4.83, 4.81], [0.17, 12.09, 9.68], [4.12, 8.23, 7.56], [5.26, 4.63, 3.73], [1.23, 2.8, 4.83], [6.46, 6.66, 10.72], [2.09, 5.53, 8.58], [8.92, 2.4, 2.06], [3.88, 12.94, 10.9], [11.99, 4.21, 10.11], [8.38, 12.02, 1.95], [11.64, 4.22, 3.27], [5.1, 2.78, 10.3], [7.28, 12.78, 11.03], [6.14, 0.83, 3.58], [2.66, 5.68, 5.48], [6.37, 4.52, 7.11], [8.39, 9.67, 10.07], [11.93, 5.67, 6.95], [8.02, 1.47, 7.04], [6.87, 7.47, 5.3], [3.04, 11.38, 7.7], [6.67, 11.49, 7.73], [11.47, 10.73, 3.28], [10.61, 8.88, 6.39], [10.04, 12.01, 8.74], [4.92, 11.8, 1.39], [5.05, 9.96, 10.43], [0.05, 0.97, 2.47], [12.12, 1.71, 8.3], [8.38, 3.71, 11.28], [12.59, 11.89, 6.16], [6.9, 9.52, 0.03], [3.13, 1.56, 7.71], [0.88, 8.53, 7.03], [9.06, 11.79, 5.36], [11.65, 1.13, 11.91], [2.41, 5.44, 2.09], [0.52, 8.22, 0.38], [2.97, 12.92, 4.56], [12.61, 7.17, 4.03], [1.54, 2.26, 10.81], [10.62, 10.4, 13.07], [10.73, 1.73, 5.04], [9.1, 8.41, 2.44], [12.08, 5.17, 0.33], [1.85, 5.37, 11.94], [1.95, 11.39, 0.06], [3.81, 8.28, 3.59], [6.07, 1.84, 0.27], [6.07, 10.56, 4.49], [12.25, 7.38, 10.28], [3.73, 8.13, 13.08], [9.23, 5.99, 8.7]], "Si": [[12.44, 2.38, 3.96], [5.93, 8.58, 3.68], [2.12, 6.8, 0.47], [6.76, 11.04, 9.79], [8.53, 12.52, 7.29], [5.56, 1.01, 11.44], [3.46, 9.88, 8.95], [3.35, 1.61, 9.79], [12.8, 5.66, 11.46], [4.94, 0.83, 1.8], [12.94, 1.05, 10.24], [10.91, 10.77, 5.37], [2.39, 7.01, 7.13], [11.97, 12.65, 8.05], [9.82, 3.21, 3.75], [7.05, 8.13, 1.67], [6.65, 5.32, 5.2], [2.02, 1.24, 3.49], [7.63, 8.32, 11.52], [9.81, 10.43, 1.91], [8.42, 5.69, 10.67], [12.33, 7.59, 6.02], [6.47, 11.9, 2.89], [11.34, 5.91, 9.0], [3.7, 6.17, 3.66], [2.06, 9.44, 12.49]]}}, "density": {"method": "The volume that VASP's r²SCAN+rVV10 gave after the learned potential's quench.", "known_error": "It was about 4% under the measured density in 32 chalcogenide glasses and films.", "g_per_cm3": 3.2}, "thermal_conductivity": {"method": "Calculated by the harmonic theory of Allen and Feldman, in r²SCAN+rVV10 without spin, by our plane-wave PAW DFT code. That relaxed the cell's atoms again at its volume, to 0.003 eV/Å, and found its force constants by perturbation theory, at 420 eV and Γ. They were interpolated to 4×4×4 wavevectors, with the long-ranged forces of the Born charges. A mode's diffusivity sums its couplings to the others by the heat flux, and we gave that sum's delta function a Gaussian's standard deviation of 0.68 meV, which is four spacings of the lower half of the modes. The modes have Bose–Einstein statistics, and the structure is frozen at every temperature. Anharmonicity, the long free paths of sound waves, any electrons' heat and a film's interfaces are left out.", "known_error": "It usually reads low, and it failed its check on changes. For about 35 chalcogenide glasses and films at room temperature, it gave a median of about 0.75 of the measured value, and 0.6 to 1.15 for eight in ten. Most bulk selenides read about 0.7, as did Ge₂Sb₂Te₅, the best-measured film, while one laboratory's films and two Te-rich glasses mostly read high. It followed the changes among bulk Ge–Ga–Se glasses, but among like tellurides it did worse than assuming none. Other temperatures are unchecked, and many such glasses soften or crystallise below 600 K.", "at_300_k_w_per_m_k": 0.287, "along_x_y_and_z_at_300_k_w_per_m_k": [0.338, 0.237, 0.287], "by_temperature_w_per_m_k": {"100 K": 0.208, "150 K": 0.244, "200 K": 0.265, "250 K": 0.279, "300 K": 0.287, "400 K": 0.297, "500 K": 0.303, "600 K": 0.306}}, "dielectric_response": {"method": "Perturbation theory in r²SCAN+rVV10 by our DFT code, on one shifted k-point, with the ions' part from the harmonic modes at Γ. One soft mode can dominate that part in a cell.", "known_error": "These weren't checked against measurements, and defect levels in a quenched cell's gap can inflate them. In 99 chalcogenide cells the electronic constant was a median 6% above that of a method in VASP, and the static one 9%. In this cell, the program warned that the k-points may be too few for this response.", "electronic_dielectric_constant": 6.1, "static_dielectric_constant": 11.4, "mean_born_charges_e": {"Ag": 0.91, "S": -1.47, "Si": 2.72}}, "run_times": ["r²SCAN+rVV10 relaxation, perturbation theory with a field and Allen–Feldman sums in our DFT code (100 atoms): 596 s on 16 vCPUs (AMD EPYC)."]}